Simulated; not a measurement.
{"formula": "CdZnSe2", "space_group": "Pmn2_1", "property": "point defect", "of": {"defect": "Pm on Cd's site"}, "method": {"name": "r²SCAN+rVV10 supercell at one k-point, searched from several starting structures in PBEsol, corrected for its size, and set against HSE06's band edges, with the 4f electrons of Pm held in the core, as many as Pm³⁺ has", "program": "VASP 6.6.1, with our DFT code for the band edges and the permittivity, and pydefect 0.10.1 for the correction", "known_error": "This sort of defect wasn't checked systematically, but donors' levels deeper than 0.1 eV were 0.4 eV from measured ones on average, and anion vacancies' 0.6 eV; any level at which the 4f shell of Pm gains or loses an electron is missing, and so is any charge that needs one; formation energies were 0.5 eV off for Schottky and Frenkel pairs, nearly all in halides, and a like calculation of neutral oxygen vacancies was 0.8 eV off."}, "notes": ["Charges from +1 to −1 were calculated, in a supercell of 48 atoms whose images lie 9.9 Å apart. There, at one mean-value k-point, away from Γ, VASP relaxed eleven defect structures with PBEsol, and then, with r²SCAN+rVV10, the best at each charge that the defect held. A relaxation stops, often at its first step in the second functional, once it is predicted to gain under 4 meV more in the first or 8 meV in the second, and that gain is counted. One that runs out of steps may have up to 50 meV left. The size correction (after Kumagai and Oba) uses a static permittivity of 9.4 to 9.8 by axis.", "Only the nearest neighbours are listed, so longer bonds may be left out.", "The remaining notes are on the crystal's structure and ground state.", "The gap in r²SCAN+rVV10 is typically 20 to 30% too narrow, by our tests."], "caution": "Some of these results are doubtful; see the notes after them.", "structure": {"cell": {"a": 4.119, "b": 7.26, "c": 6.751}, "sites": [["Cd", "2a", 0, 0.0935, 0], ["Zn", "2a", 0, 0.4228, 0.4973], ["Se", "2a", 0, 0.1042, 0.6106], ["Se", "2a", 0, 0.4351, 0.1325]], "relaxed_in": "r²SCAN+rVV10", "starting_structure": "a calculated one from the Alexandria database"}, "values": {"host_band_gap_eV": 1.85, "stable_charges": [1, 0], "transition_levels": [{"charges": "+1/0", "above_valence_band_eV": 1.83, "below_conduction_band_eV": 0.02, "kind": "shallow donor"}], "formation_energy_with_fermi_level_at_valence_band_top_eV": {"+1": -0.14, "0": 1.69}, "formation_energy_with_fermi_level_in_mid_gap_eV": 0.79, "growth_for_these_energies": {"favours_the_defect": "most", "chemical_potentials_from_elements_at_0_K_eV": {"Pm": -3.4, "Cd": 0.0}, "in_equilibrium_with": ["the phases into which the crystal would decompose, in its place", "elemental Cd", "solid CdSe from the Materials Project", "solid Pm₂Se₃ from the Materials Project"]}}, "ground_state": {"method": "r²SCAN+rVV10", "program": "our DFT code", "energy_above_hull_meV_per_atom": 17, "magnetic_order": "none"}, "notes_on_the_results": {"notes": ["Aligned by the mean electrostatic potential, HSE06's valence-band top lies 0.29 eV below r²SCAN+rVV10's, and its conduction-band bottom 0.25 eV above r²SCAN+rVV10's, whose gap is 1.31 eV with the supercell's settings. Unless it is said below, a deep level stays put while those edges move, so its depth changes by that edge's shift.", "The level (+1/0) is shallow: no deeper state of its electron was found by a search that began in PBEsol, and a hydrogen-like model with a calculated band mass of 0.12 free-electron masses binds it by roughly 0.019 eV.", "At a charge of +1, it has 5 Se at 2.75 to 3.22 Å, where Cd had 4 Se at 2.63 Å, and lies 0.6 Å off the site.", "These energies put the crystal 17 meV per atom above its competing phases of other formulas, which is within the functional's error, so it is taken as level with them, which narrows the chemical potentials' range or fixes them.", "The 4f electrons of Pm are held in the core, so any band edge, level or trapping that they would bring is left out. At a charge of −1 the extra electrons spread widely from each of the search's usual starting structures that settled in PBEsol, whose conduction band lies too low. So four distorted starting structures were relaxed again at a k-point where that band lies 0.90 eV higher. The lowest structure that kept those electrons localised was relaxed in r²SCAN+rVV10 at the usual k-point, and kept them there too.", "With the Fermi level at the valence-band top, the formation energy is 4.49 eV at a charge of −1. By these runs that charge is never stable, and in a larger cell the defect may not keep it.", "With the Fermi level less than 0.14 eV above the valence-band top its energy is below zero, so it would form until it had pushed the Fermi level back.", "The remaining notes are on the crystal's structure and ground state.", "Another structure of this formula, one built by analogy in space group I-42d, lies 13 meV per atom below the crystal."]}, "run_times": {"this_property": ["Our DFT code, r²SCAN single point, 2 runs (8 atoms): 6 s (54 k-points) and 13 s (180 k-points) on 4 vCPUs (AMD EPYC).", "Our DFT code, r²SCAN single point with band energies, 3 runs (8 atoms): from 7 s (54 k-points, bands at 4 k-points) to 16 s (108 k-points, bands at 4 k-points) on 4 vCPUs (AMD EPYC), summing to 36 s.", "Our DFT code, HSE06 single point (8 atoms, 108 k-points): 83 s on 16 vCPUs (AMD EPYC).", "Our DFT code, r²SCAN DFPT Γ-point phonons, permittivity and Born charges with their ground state (8 atoms, 128 k-points, further k-points of its own for the field's response): 2.5 min on 16 vCPUs (AMD EPYC).", "pydefect, finite-size charge corrections, 11 runs: 2 s each on 4 vCPUs (AMD EPYC), summing to 22 s.", "Its runs, timed or not, include those on the perfect crystal, and any on an element, but not those behind its hull of competing phases."]}}